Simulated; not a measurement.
{"formula": "RbF", "space_group": "Fm-3m", "property": "the optical frequencies, with the atoms that move in each", "method": {"name": "lattice dynamics at Γ, starting from the crystal as relaxed in r²SCAN", "program": "our DFT code", "run_in": "r²SCAN", "as_run": ["Our DFT code calculated the vibrations at Γ by perturbation theory in r²SCAN, for the relaxed crystal."], "in_general": "The harmonic frequencies at the zone centre of the primitive cell are calculated in the ground state's own method and magnetic order, for a metal or an insulator. They leave out the longitudinal shift, anharmonicity and the rest of the zone, so they can't show that a crystal is stable. Against 15 or more crystals' measurements, r²SCAN's and HSE06's highest frequency was typically 2 or 3% off, more if soft. Our DFT code gives the force constants, or VASP the forces on displaced atoms, from which our own scripts take them. The scripts impose the crystal's symmetry and the acoustic sum rule, and find the modes."}, "notes": ["Our DFT code calculated the vibrations at Γ by perturbation theory in r²SCAN, for the relaxed crystal."], "values": {"lowest_optical_vibration_at_Γ_in_cm⁻¹": 157, "highest_vibration_at_Γ_without_the_longitudinal_shift_in_cm⁻¹": 157}, "structure": {"cell": {"a": 5.636}, "sites": [["Rb", "4a", 0, 0, 0], ["F", "4b", 0.5, 0.5, 0.5]], "relaxed_in": "r²SCAN", "starting_structure": "a measured one from the Crystallography Open Database"}, "notes_on_the_results": {"notes": ["Optical vibrations at Γ in cm⁻¹: 157 (×3). Its kinetic energy is 82% F and 18% Rb. In a polar crystal these are the transverse frequencies.", "Each element's frequency in cm⁻¹, if one of its atoms moved in every primitive cell, all in step, with the other atoms held, as a root mean square over sites and directions: Rb 67 and F 142. That leaves out the forces between an atom and its own copies, the nearest 4.0 Å away, so an atom that moved alone could be far faster. The root mean square of all the frequencies at Γ, with the three acoustic ones as zero, is 111 cm⁻¹."]}, "run_times": {"this_calculation": ["Our DFT code, r²SCAN DFPT Γ-point phonons with their ground state (2 atoms, 6×6×6 k-mesh): 3 s on 4 vCPUs (Intel Xeon)."]}}